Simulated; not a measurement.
{"formula": "K2MoO3(SeO3)", "space_group": "P2_1/c", "property": "large polarons", "method": {"name": "r²SCAN, by Fröhlich's model and Feynman's solution of it, from the band masses, the Born charges and the vibrations at Γ", "program": "dft", "known_error": "In our tests on six simple semiconductors and halides, the electrons' coupling lay within 20% of the value that follows from measurements in five (listed by Devreese, arXiv:cond-mat/0004497) and was half of it in CuCl (whose measured phonon we took from memory), and holes, edges of d or f bands and compounds of Pb, Bi or Po weren't tested."}, "notes": ["Spin–orbit coupling is left out. Where an edge is made of the levels of Se, other than s levels, it can change that carrier's mass severalfold, and the other values change with the mass.", "Masses are in electron masses, at the polar phonons' energy from each band edge, and α is the Fröhlich coupling. The model leaves out short-range forces, which can trap a carrier whatever its α.", "Here k is in the reciprocal vectors of the cell that is given.", "The remaining notes are on the crystal's structure and ground state.", "In a wide-gap oxide of Ti, V, Nb, Ta, Mo or W, the gap in r²SCAN is typically 0 to 15% below the measured edge of absorption, by our tests."], "values": {"electron_frohlich_coupling": null, "electron_polaron_binding_meV": null, "electron_polaron_mass_m_e": null, "hole_frohlich_coupling": 11.2, "hole_polaron_binding_meV": null, "hole_polaron_mass_m_e": null, "mean_longitudinal_polar_phonon_meV": 36}, "structure": {"cell": {"a": 6.097, "b": 15.323, "c": 7.588, "beta": 112.36}, "sites": [["K", "4e", 0.1088, 0.0553, 0.3135], ["K", "4e", 0.3535, 0.699, 0.1092], ["Mo", "4e", 0.4639, 0.0627, 0.8151], ["Se", "4e", 0.1013, 0.1731, 0.8814], ["O", "4e", 0.0529, 0.2291, 0.281], ["O", "4e", 0.1044, 0.1048, 0.6982], ["O", "4e", 0.2883, 0.5192, 0.4924], ["O", "4e", 0.3716, 0.5226, 0.151], ["O", "4e", 0.4073, 0.1632, 0.9946], ["O", "4e", 0.4118, 0.6369, 0.7933]], "relaxed_in": "r²SCAN", "starting_structure": "a measured one from the Crystallography Open Database"}, "ground_state": {"method": "r²SCAN", "program": "dft", "energy_above_hull_meV_per_atom": 0, "magnetic_order": "none"}, "notes_on_the_results": {"notes": ["ε∞ is 2.95 and ε₀ is 8.42, and 1/ε∞ − 1/ε₀, as a mean over directions, is 0.221. The longitudinal polar modes that screen most lie between 14 and 112 meV. One mean stands for them only roughly.", "Electrons, at a point near k = (0.5, 0, −0.42): the conductivity mass is 14, and α uses ⟨√m⟩² = 13, over 2 bands. Summed over the polar modes, α is 16.62, and with a mean phonon of 35 meV the length √(ħ/2mω) is 2.9 Å. The polaron is bound by 1140 meV, and its mass is 20000. The bands' mixing, which is left out, would make the polaron heavier. By direction and band, the masses run from about 6.6 to 45 or more, so one mass stands for them only roughly. The polaron's binding and mass are unsure, since so strongly coupled a carrier may well trap itself and hop, which a large polaron's model doesn't describe. Many carriers would lie further from the edge than the band was followed, so the conductivity mass and the polaron's mass are rough. None of these numbers for the electrons counts as a value, since in some directions their band turns back short of the energy at which its mass is fitted, so that the fitted masses jump from one direction to the next, and since in r²SCAN another valley at a point near k = (0.31, 0.17, −0.1), or a flat stretch of the band, lies within 0.05 eV of their edge, and the model leaves that out.", "Holes, at the zone-boundary point k = (0.5, 0, 0): the conductivity mass is 6.5, and α uses ⟨√m⟩² = 5.9. Summed over the polar modes, α is 11.25, and with a mean phonon of 36 meV the length √(ħ/2mω) is 4.2 Å. The polaron is bound by 584 meV, and its mass is 1500. With the band's anisotropy, the coupling adds to the polaron's mass, to first order, as α = 12.60 would in a round band. By direction and band, the masses run from about 3.3 to 12 or more, so one mass stands for them only roughly. The polaron's binding and mass count as no value, since so strongly coupled a carrier may well trap itself and hop, which a large polaron's model doesn't describe.", "Each band within 0.12 eV of an edge is calculated out to 0.4 Å⁻¹ from it, and interpolated smoothly between the calculated directions. The conductivity mass is from the carriers' mean squared speed in those bands, by Boltzmann's weights. Their kT is set to two fifths of the phonons' energy, so that a parabolic band's current would be carried at that energy.", "For the coupling and the range of masses, a band is taken as a parabola in each direction, which understates α and the polaron's mass where it flattens further out. Where it doesn't reach the phonons' energy, the parabola is fitted where it comes nearest to that, and is rough. In the coupling, a split-off band counts by its Boltzmann factor at 300 K, or is left out if it's over 0.04 eV away and flat in some direction. A polaron's mass is the conductivity mass times the factor that Feynman's whole solution gives for the ellipsoid that best fits its band."]}, "run_times": {"this_property": ["r²SCAN DFPT Γ-point phonons, permittivity and Born charges with their ground state (40 atoms, 18 k-points, further k-points of its own for the field's response): 5.9 min on 16 vCPUs (Intel Xeon).", "r²SCAN single point with band energies, 6 runs (40 atoms, 18 k-points): from 5 s (bands at 1 k-point) to 80 s (bands at 105 k-points) on 16 vCPUs, summing to 2.6 min.", "Together these used 2.3 vCPU-hours."]}}